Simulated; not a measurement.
{"step": "SiH2* → SiH* + H*", "face": "Ru(10-11)", "about": "Part of a network of reactions for the thermal atomic layer deposition of Ru on itself. The slab was cut from the crystal at rev-vdW-DF2's lattice (a = 2.711, c = 4.276 Å), and is 6.5 Å thick, with its lowest 50% of atoms held. In rev-vdW-DF2 its surface energy is 10% above that of the lowest face that was tried, (0001). In rev-vdW-DF2's tests of this slab with Cl, CO and an adatom, a finer k-mesh than the energies' moved an energy of adsorption by up to 0.02 eV (1.0%), a wider cell (where the site was the same) by 0.008 eV (0.4%), and more held layers by 0.09 eV (4.8%), where the percentages are of those energies' mean size.", "method": "Plane-wave PAW DFT in our DFT code. rev-vdW-DF2 made the structures and vibrations, from starts that learned potentials proposed, and r²SCAN+rVV10, optB88-vdW and RPBE are single points on those structures. optB88-vdW is close kin to rev-vdW-DF2, so their agreement shows little, and RPBE has no dispersion, so it binds large fragments too weakly. A star marks what is adsorbed. Each fragment is alone in its cell on a clean face, where a film that grows is crowded and rough. Energies are electronic, with no zero-point energy unless they say so. The slab is Ru56, with its lowest 28 atoms held, in a cell of 0.93 nm² by 22.5 Å, with a dipole correction. Its k-mesh is 2×2 shifted for structures and 3×3 for energies, which are extrapolated from a Gaussian smearing of 0.2 eV. Each energy had a search for lower electronic states. rev-vdW-DF2's also tested for a magnet, and the other methods have spin only where it found one. Wavenumbers are with the slab held still, so by the reduced mass the stretch of a bond to one of its atoms is too low, by up to about half where that atom is much the lighter. Reactants and products are each at their lowest found, and apart, from runs that aren't among those timed here. Atoms count as bonded within 1.22 times the sum of their covalent radii plus 0.1 Å, and hollows of different stacking aren't told apart.", "search": "The learned potential PET-MAD began 18 scans and 40 guesses with the bonds half made, and refined the lowest, which it also tried at 24 other places. Another learned potential climbed from 32 copies of the lowest tops. DFT tried 2 of the lowest paths, and a lower one may exist. Moves between sites and conformers are taken to be faster than the step. One calculator jumped between all these structures, which is the likely cause of any warning on its trajectory's energy.", "known_errors": ["Against 15 barriers of small molecules on Ru, Rh, Ir and NiAl, derived from measurements (three are those of functionals that match molecular beams, one of them RPBE), the mean absolute error was 0.41 eV (46% of the mean size) in rev-vdW-DF2, 0.50 (55%) in r²SCAN+rVV10, 0.35 (39%) in optB88-vdW and 0.16 (18%) in RPBE. On average rev-vdW-DF2 put the 7 from the gas 0.56 eV (77%) too low, the 5 splittings on the surface 0.29 eV (31%) too low and the 3 recombinations 0.28 eV (22%) too high. In rev-vdW-DF2, 29 differences between them of over 0.2 eV (0.87 on average) were 58% off, and 86% had the right sign. So rev-vdW-DF2 missed our pass mark (0.2 eV and 25%, with differences under 50% off and 85% right in sign). RPBE met it. Trends between faces are barely tested. No measured case had a halogen, a precursor or a large ligand, or was on Mo or a silicide.", "A random 162 steps were searched again on PET-MAD alone, about three times as hard and from another seed. In rev-vdW-DF2 its top was over 0.1 eV lower (about 14% of a typical barrier) in 24, and that much higher in 11. Only 10 of the lower ones were converged saddles that lead to the products, and those were at most 0.5 eV lower.", "As a test of the program alone, VASP made r²SCAN+rVV10 single points on the same structures for 1099 steps of smaller fragments without spin. Its barriers differed from our DFT code's by a mean 0.004 eV (0.6% of their mean size), and by at most 0.03."], "outcome": "The top is a saddle that was converged on DFT's forces, with a negative curvature along its mode. DFT relaxations from its two sides gave the structures before and after it. Those could stop at 0.05 eV/Å, so either may be a shelf and no true minimum.", "top_above_the_reactants_eV": {"rev-vdW-DF2": 0.05, "r²SCAN+rVV10": 0.06, "optB88-vdW": 0.04, "RPBE": 0.05, "range": "0.02 eV, of values near zero (0.02 eV without RPBE)"}, "reaction_energy_eV": {"rev-vdW-DF2": -0.87, "r²SCAN+rVV10": -0.93, "optB88-vdW": -0.81, "RPBE": -0.82, "range": "0.12 eV, 14% of their mean size (0.12 eV without RPBE)", "signs": "agree"}, "rates": {"about": "By transition-state theory, at kT/h over the highest in free energy of the top and the two sides, with no tunnelling, diffusion or count of equivalent paths. Where two fragments meet, a constant is per site, and is to be multiplied by both coverages. The adsorbate's atoms vibrate harmonically on a rigid slab, with imaginary modes and those under 50 cm⁻¹ raised to that, which understates the entropy of what is loosely bound.", "°C": [200, 300, 400], "forward": {"rev-vdW-DF2_zero_point_change_to_the_top_eV": -0.05, "rev-vdW-DF2_prefactor_over_the_top_at_300_°C_per_s": "1.4e+13", "log10_rate_constant_per_s": {"rev-vdW-DF2": [13.0, 13.1, 13.1], "r²SCAN+rVV10": [12.9, 13.0, 13.1], "optB88-vdW": [13.0, 13.1, 13.1], "RPBE": [13.0, 13.0, 13.1], "range": [0.1, 0.1, 0.0], "range_without_RPBE": [0.1, 0.1, 0.0]}}, "backward": {"rev-vdW-DF2_zero_point_change_to_the_top_eV": -0.04, "rev-vdW-DF2_prefactor_over_the_top_at_300_°C_per_s": "2.6e+13", "log10_rate_constant_per_s": {"rev-vdW-DF2": [3.9, 5.6, 6.9], "r²SCAN+rVV10": [3.2, 5.0, 6.4], "optB88-vdW": [4.5, 6.1, 7.3], "RPBE": [4.4, 6.0, 7.2], "range": [1.3, 1.1, 0.9], "range_without_RPBE": [1.3, 1.1, 0.9]}}}, "in_rev-vdW-DF2": {"apart": {"SiH2*": "Si to 3 Ru; H to 1 Ru", "H*": "H to 3 Ru", "SiH*": "Si to 4 Ru"}, "along_the_path": {"before": {"eV_against_the_top_on_the_structures_mesh": -0.04, "parting_Si1–H3_Å": 1.82, "bonded": "Si to 3 Ru; H to 1 Ru"}, "top": {"eV_against_the_top_on_the_structures_mesh": 0.0, "parting_Si1–H3_Å": 2.37, "bonded": "Si to 3 Ru; H to 1 Ru"}, "after": {"eV_against_the_top_on_the_structures_mesh": -0.19, "parting_Si1–H3_Å": 3.25, "bonded": "Si to 3 Ru; H to 2 Ru"}}, "at_the_top": {"bonds_to_the_slab_Å": {"Si1–Ru(s)": [2.33, 2.39, 2.39], "H3–Ru(s)": [1.65]}, "own_bonds_Å": {"Si1–H2": 1.5}, "bader_charge_e": 0.35, "bader_charges_e": {"Si1": 1.14, "H2": -0.62, "H3": -0.17}, "work_function_eV": {"clean": 5.2, "with_it": 5.04}, "d_band_centre_of_the_bonded_atoms_when_clean_eV": -1.38, "largest_move_of_a_slab_atom_Å": 0.17, "wavenumbers_cm-1": "288i 164 207 219 390 484 548 1832 2113", "structure_Å": "Si1 0.00 0.00 1.60; H2 -0.15 0.00 3.09; H3 2.37 -0.03 1.64; Ru(s) -0.60 1.36 -0.27; Ru(s) -0.60 -1.37 -0.27; Ru(s) 1.78 -0.01 0.10"}}, "run_times": ["a search for a fragment's poses with the learned potential PET-MAD (59 atoms): 121 s on 16 vCPUs (Intel Xeon).", "a search for a step's saddles with the learned potential PET-MAD (59 atoms): 452 s on 16 vCPUs (AMD EPYC).", "rev-vdW-DF2 search for a saddle and its ends in our DFT code, with the learned potential PET-MAD choosing the steps (59 atoms): 1,031 s on 16 vCPUs (AMD EPYC).", "rev-vdW-DF2 relaxation of a slab in our DFT code (56 atoms): 27 s on 16 vCPUs (AMD EPYC).", "rev-vdW-DF2 single point on a slab in our DFT code, with a search for lower electronic states, 3 runs (56 to 59 atoms): 19 to 285 s each on 16 vCPUs (AMD EPYC).", "r²SCAN+rVV10 single point on a slab in our DFT code, with a search for lower electronic states, 2 runs (56 to 59 atoms): 134 to 290 s each on 16 vCPUs (AMD EPYC, Intel Xeon).", "optB88-vdW single point on a slab in our DFT code, with a search for lower electronic states, 2 runs (56 to 59 atoms): 45 to 55 s each on 16 vCPUs (AMD EPYC).", "RPBE single point on a slab in our DFT code, with a search for lower electronic states, 2 runs (56 to 59 atoms): 65 to 81 s each on 16 vCPUs (Intel Xeon).", "searches for saddles and their ends with a learned potential, and not DFT (59 atoms): 27 s on one shared H100.", "rev-vdW-DF2 force constants of an adsorbate by finite differences in our DFT code (59 atoms): 382 s on 16 vCPUs (Intel Xeon)."]}